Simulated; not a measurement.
{"formula": "Sr6TeSe3S2", "space_group": "C2/m", "property": "electronic permittivity and Born charges", "method": {"name": "HSE06 perturbation theory, with the ions held, on the structure from r²SCAN+rVV10", "program": "dft", "known_error": "In our tests of HSE06 on 19 crystals without moments, the electronic permittivity was typically 2% from the measured one, and at worst 35% too low."}, "notes": ["The indices and the reflectance, at normal incidence, hold well below the gap and above the vibrations, and the polarisability is by Clausius and Mossotti's relation. A single permittivity is a mean over directions, and the single index and the reflectance follow from the mean electronic permittivity. The principal indices are listed lowest first, and the birefringence is their spread.", "Tensors have x along a and y in the plane of a and b, and a Born tensor is that of the atom at its site's listed position, with a row for each direction of the field. An element's sites are numbered in the structure's order.", "The structure's stability wasn't tested in HSE06.", "The values leave out spin–orbit coupling.", "The remaining notes are on the crystal's structure and ground state.", "The gap in r²SCAN+rVV10 is typically 20 to 30% too narrow, by our tests.", "With spin–orbit coupling a gap in r²SCAN+rVV10 is usually too narrow, so it needn't be nearer the real one than the gap without."], "caution": "Some of these results are doubtful; see the notes after them.", "structure": {"cell": {"a": 19.232, "b": 4.412, "c": 8.846, "beta": 103.22}, "sites": [["Sr", "4i", 0.1696, 0, 0.5786], ["Sr", "4i", 0.1718, 0, 0.0929], ["Sr", "4i", 0.4969, 0, 0.736], ["Te", "2a", 0, 0, 0], ["Se", "2c", 0, 0, 0.5], ["Se", "4i", 0.3346, 0, 0.1693], ["S", "4i", 0.3317, 0, 0.663]], "relaxed_in": "r²SCAN+rVV10", "starting_structure": "a calculated one from the Alexandria database"}, "values": {"electronic_permittivity": 4.64, "refractive_index": 2.15, "principal_refractive_indices": [2.149, 2.153, 2.157], "birefringence": 0.008, "reflectance_below_the_gap": 0.134, "electronic_polarisability_Å3_per_formula_unit": 47.8, "electronic_permittivity_tensor": [[4.62, 0, 0], [0, 4.65, 0], [0, 0, 4.64]], "born_charges_e": [{"site": "Sr1", "mean": 2.39, "tensor": [[2.38, 0, -0.02], [0, 2.37, 0], [-0.02, 0, 2.41]]}, {"site": "Sr2", "mean": 2.35, "tensor": [[2.45, 0, 0.05], [0, 2.31, 0], [0.05, 0, 2.29]]}, {"site": "Sr3", "mean": 2.33, "tensor": [[2.24, 0, -0.02], [0, 2.37, 0], [-0.02, 0, 2.37]]}, {"site": "Te", "mean": -2.14, "tensor": [[-2.07, 0, 0.01], [0, -2.18, 0], [0, 0, -2.17]]}, {"site": "Se1", "mean": -2.35, "tensor": [[-2.21, 0, 0.05], [0, -2.42, 0], [0.07, 0, -2.42]]}, {"site": "Se2", "mean": -2.34, "tensor": [[-2.41, 0, -0.03], [0, -2.31, 0], [-0.03, 0, -2.3]]}, {"site": "S", "mean": -2.48, "tensor": [[-2.52, 0, -0.01], [0, -2.44, 0], [-0.01, 0, -2.47]]}]}, "ground_state": {"method": "r²SCAN+rVV10", "program": "dft", "energy_above_hull_meV_per_atom": 30, "magnetic_order": "none"}, "notes_on_the_results": {"notes": ["Those differ slightly, which adds to the error of any difference between the runs, and can by itself fail a check.", "The field's k-mesh was a little too coarse. So HSE06's response is corrected by two thirds of the change that r²SCAN shows from that mesh to a converged one, since HSE06's electronic permittivity changed by about that share in our tests. Uncorrected, the mean electronic permittivity is 4.56."]}, "run_times": {"this_property": ["HSE06 single point (12 atoms, 15 k-points): 9 s on 16 vCPUs (AMD EPYC).", "HSE06 DFPT permittivity and Born charges with their ground state (12 atoms, 15 k-points): 5.1 min on 32 vCPUs (AMD EPYC).", "r²SCAN DFPT permittivity and Born charges with their ground state (12 atoms, 15 k-points): 57 s on 16 vCPUs (Intel Xeon).", "r²SCAN DFPT permittivity and Born charges with their ground state (12 atoms, 36 k-points, further k-points of its own for the field's response): 50 s on 16 vCPUs (AMD EPYC).", "Together these used 3.2 vCPU-hours."]}}